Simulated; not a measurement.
{"formula": "CuBS2", "space_group": "I-42d", "property": "doping limits", "method": {"name": "r²SCAN supercells of the charged native defects, at one k-point, corrected for their size, and set against HSE06's band edges", "program": "VASP 6.6.1, with our DFT code for the band edges and the permittivity, and pydefect 0.10.1 for the correction", "known_error": "Where two crystals' limits differed by 0.75 eV or more, the one with the lower value had reached the higher measured carrier density in 26 of 26 p-type pairs, mostly against three oxides, and 36 of 47 n-type ones, and in wide gaps the limits can be too hopeful by 0.7 eV or more."}, "notes": ["The limits are from vacancies of Cu, B and S; interstitial Cu, B and S; the antisites S on Cu, S on B, Cu on S, B on S and B on Cu. Net charges are in brackets, with any spin. With its electrons paired, each is taken at its usual charges, or, if it has none, at growing charges of both signs, up to one that is too great for it, and beyond 4 only as far as its ions' full charges lead. Unpaired electrons are tried where one of those states has a level for them. A listed state needn't be the defect's stable one anywhere in the gap, and at a high charge may include carriers that the host traps beside it. The supercell has 64 atoms, and its images lie 10.0 Å apart. There, at one mean-value k-point, away from Γ, VASP relaxed 47 defect structures with PBEsol, and then, with r²SCAN, each defect's best at each charge that it held. A relaxation stops, often at its first step in the second functional, once it is predicted to gain under 4 meV more in the first or 8 meV in the second, and that gain is counted. One that runs out of steps may have up to 50 meV left. The size correction (after Kumagai and Oba) uses a static permittivity of 9.0 to 9.2 by axis.", "A limit is the Fermi level at which the first of these native defects costs nothing, and says nothing of whether a dopant dissolves or is shallow.", "Aligned by the mean electrostatic potential, HSE06's valence-band top lies 0.72 eV below r²SCAN's, and its conduction-band bottom 0.08 eV above r²SCAN's, whose gap is 1.97 eV with the supercell's settings. HSE06 can make a gap this wide too narrow, and both limits too hopeful. In our tests the limits were up to 0.7 eV too hopeful in main-group oxides and nitrides, and the gaps fell shortest in salts, while those of titanates and a tantalate were about right. The chemical potentials are bounded by the crystal's competing phases, calculated in our DFT code with r²SCAN at 0 K. Any lower form of its own formula is ignored.", "The remaining notes are on the crystal's structure and ground state.", "r²SCAN puts Cu's and Ag's filled d levels too high, so such a compound's gap is typically 0.6 to 1.1 eV too narrow, and can close."], "structure": {"cell": {"a": 4.988, "c": 9.042}, "sites": [["Cu", "4a", 0, 0, 0], ["B", "4b", 0, 0, 0.5], ["S", "8d", 0.303, 0.25, 0.125]], "relaxed_in": "r²SCAN", "starting_structure": "a calculated one from the Materials Project"}, "values": {"host_band_gap_eV": 2.77, "p_type_limit_above_valence_band_eV": -0.75, "n_type_limit_below_conduction_band_eV": 1.49, "growth_for_these_limits": "the best for each doping"}, "ground_state": {"method": "r²SCAN", "program": "our DFT code", "energy_above_hull_meV_per_atom": 0, "magnetic_order": "none"}, "notes_on_the_results": {"notes": ["p-type limit: −0.75 eV, counted from the valence-band top into the gap, and so inside the band. Only with the Fermi level there would the S vacancy (2+) cost nothing. This is in the growth that favours p-type doping most, with chemical potentials, counted from the elements at 0 K, of −0.35 eV for Cu, −0.71 eV for B and −0.36 eV for S, in equilibrium with solid B₂S₃ from our own calculations and solid Cu₃BS₄ from Alexandria. The limit depends on how stable solid B₂S₃ and solid Cu₃BS₄ really are, for which only a predicted structure was used.", "In that growth, with the Fermi level at the valence-band top, the formation energies, in the order in which the donors would pin it, are 1.50 eV for the S vacancy (2+), 1.56 eV for B on Cu (2+), 3.44 eV for interstitial B (3+), 4.83 eV for S on B (3+), 3.90 eV for S on B (2+, spin 1/2), 4.18 eV for interstitial B (2+, spin 1/2), 2.10 eV for interstitial Cu (+), 2.52 eV for Cu on S (+), 2.59 eV for the S vacancy (+, spin 1/2), 3.08 eV for B on Cu (+, spin 1/2), 3.08 eV for S on Cu (+), 4.11 eV for S on B (+, spin 1) and 4.50 eV for B on S (+). Where a defect costs more at a greater charge, by these energies it never takes that charge with the Fermi level in the gap. Around the S vacancy (2+), its 2 nearest B (at first 1.95 Å away) move about 0.65 Å outwards, and its 2 nearest Cu (at first 2.26 Å away) move about 0.3 Å outwards.", "n-type limit: 1.49 eV, counted from the conduction-band bottom into the gap. With the Fermi level there, the Cu vacancy (−) costs nothing. This is in the growth that favours n-type doping most, with chemical potentials, counted from the elements at 0 K, of 0.00 eV for Cu, −0.36 eV for B and −0.71 eV for S, in equilibrium with elemental Cu and solid Cu₃BS₄ from Alexandria.", "In that growth, with the Fermi level at the conduction-band bottom, the formation energies, in the order in which the acceptors would pin it, are −1.49 eV for the Cu vacancy (−), −2.41 eV for the B vacancy (3−), −0.68 eV for the B vacancy (2−, spin 1/2), 0.69 eV for B on S (3−), 0.98 eV for B on S (2−, spin 1/2), 1.02 eV for the S vacancy (2−), 1.25 eV for B on S (−), 3.75 eV for Cu on S (3−), 2.65 eV for Cu on S (2−, spin 1/2), 1.49 eV for the S vacancy (−, spin 1/2), 1.94 eV for Cu on S (−), 4.38 eV for interstitial S (2−) and 4.98 eV for interstitial S (−, spin 1/2). Where a defect costs more at a greater charge, by these energies it never takes that charge with the Fermi level in the gap. Around the Cu vacancy (−), its 4 nearest S (at first 2.26 Å away) move about 0.05 Å inwards.", "S on Cu (3+), S on Cu (2+), Cu on S (3+), Cu on S (2+), B on S (3+) and B on S (2+) are left out, since each doesn't hold that charge here, and takes electrons from the valence band or from distant atoms. Whether a defect holds a charge was tested only in PBEsol or r²SCAN, so a state that is left out might be held with the Fermi level between r²SCAN's band edge and HSE06's. The p-type limit lies beyond r²SCAN's own band edge, so such a state could pin the Fermi level sooner. A hole or an electron in a wide orbital that is made of a band's own states is taken to move with that band's edge from r²SCAN to HSE06. The formation energies above include that change, which is 1.44 eV for S on B (3+), 0.72 eV for S on B (+, spin 1), 0.72 eV for S on B (2+, spin 1/2), 1.44 eV for B on S (+), 0.72 eV for the B vacancy (2−, spin 1/2), 0.16 eV for Cu on S (3−) and 0.08 eV for Cu on S (2−, spin 1/2). Far inside a band, a charge state that wasn't calculated can form first. So may one that the defect doesn't hold at the band's edge. Such a limit can therefore be too hopeful, by up to about 1 eV."]}, "run_times": {"this_property": ["Our DFT code, r²SCAN single point (8 atoms, 75 k-points): 4 s on 4 vCPUs (AMD EPYC).", "Our DFT code, HSE06 single point with band energies (8 atoms, 75 k-points, bands at 2 k-points): 20 s on 16 vCPUs (AMD EPYC).", "Our DFT code, r²SCAN single point with band energies (8 atoms, 6×6×6 k-mesh, bands at 4 k-points): 6 s on 4 vCPUs (AMD EPYC).", "Our DFT code, r²SCAN DFPT Γ-point phonons, permittivity and Born charges with their ground state (8 atoms, 128 k-points, 128-point k-mesh for the density and further k-points of its own for the field's response): 12 s on 16 vCPUs (AMD EPYC).", "pydefect, finite-size charge corrections, 74 runs: 2 to 4 s each on 4 vCPUs, summing to 3.2 min.", "Its runs, timed or not, include those on the perfect crystal, and any on an element, but not those behind its hull of competing phases."]}}